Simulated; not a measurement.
{"site": "a vacancy of O", "place": "1.5 Å into the amorphous SiO₂ from interface 1, β-Ga₂O₃(-201) under amorphous SiO₂", "stack": "amorphous SiO₂ on β-Ga₂O₃(-201)", "model": "The clean cell has 249 atoms and is 10.6 × 10.6 Å in the plane. It repeats 14 Å of β-Ga₂O₃ and 13 Å of amorphous SiO₂, with no vacuum. The periodic stack has 14 Å of β-Ga₂O₃(-201), at its own lattice, and 13 Å of amorphous SiO₂, with two abrupt interfaces and no hydrogen. The glass was melted and quenched between the crystal's faces, with springs to keep the crystal whole, on the learned potential NEP89, and then annealed on the learned potential PET-MAD, while a restraint kept the layers from polarising along the normal. This one was chosen from 8 that r²SCAN relaxed, by their energies, gaps, built-in fields and odd coordinations. r²SCAN aged it by keeping whichever of 210 local disturbances lowered it, and relaxed its atoms and its period. In r²SCAN its highest filled orbital is a tail state, mostly on one O atom. It is one model of many possible local structures. In HSE06 the clean stack has filled states on O up to 0.4 eV over the crystal's valence edge, which can take a hole from a defect.", "method": "Plane-wave PAW DFT in our DFT code, with waves that fade out about a cutoff of 510 eV and end at 561, the one k-point (¼, ¼, ¼) and 0.01 eV of Gaussian smearing. A model of springs sketched routes for this step, with its possible partners and the sides from which they meet. PET-MAD and another learned potential followed those, and proposed 8 routes. The meta-GGA r²SCAN took a single point at each one's top, and relaxed the ends of each, with all atoms free in a fixed lattice. It ran a climbing-image nudged elastic band of five inner images on 3 of them, and the one with about the lowest top is given, with a preference for the named bonds and for low ends. The values in the screened hybrid HSE06, the double range-separated hybrid HISS, r²SCAN+rVV10 and the GGA RPBE are single points on r²SCAN's structures. The periodic images of each stage's fitted dipole are removed by this study's own model of layered dielectrics. Every functional's start, top and end were solved with a search for lower electronic states. This is one step at one site of one model, and another mechanism can be lower. The energies have no vibrations, tunnelling or temperature.", "known_errors": "Against 10 measured activation energies of H₂'s reaction with dangling bonds and of the H's loss, with zero-point terms, HSE06 was 0.35 eV off on average (16% of their size). That missed our marks, but beat predicting no change between like cases. The others' mean misses were: HISS 0.36 eV (17%), r²SCAN 0.39 eV (18%). At the Si and Ge of a channel, its barriers counted from H₂ in the gas were on average 0.33 eV too low (21%), and its energies to free an H atom 0.48 eV too high (18%). Some of the measured barriers count from H₂ dissolved in the oxide, which could move that first error by 0.1 eV (6%) either way. Those are all in Si, SiGe, SiC or SiO₂, and no other material's, passivant's or step's energy was checked. In 162 cases drawn at random, a wider search from another seed found a top over 0.1 eV lower in r²SCAN for 11, by up to 1.05 eV (65% of its barrier). In 124 cases, VASP's r²SCAN barrier on the same structures differed by 0.01 eV on average (0.9%). A site alone was relaxed once from the clean stack's structure, with no search for lower forms. ", "notes": ["The path was begun for the named step, so a more direct one between these ends can be much lower.", "In r²SCAN the step between the relaxed ends differs from its name, as Si165–Si174 is parted at both ends.", "In r²SCAN the program warned that an end may lie above its minimum, which would make the barrier from it too low.", "In r²SCAN an atom over 5 Å away moves by over 0.4 Å between the ends, so the energies may include a change in the stack itself.", "In r²SCAN the path from the start has to climb at least 1.15 eV out of a well past the top, which is more than its barrier. So no rate is given that way.", "In r²SCAN the path passes a well of at least 1.15 eV, so it is more than one step, and only one of its tops was climbed.", "In r²SCAN the path dips at least 0.46 eV under its start on that side of the top, so the barrier from that dip is higher.", "In r²SCAN the path dips at least 0.19 eV under its end on that side of the top, so the barrier from that dip is higher.", "The hybrids' values are single points on r²SCAN's path.", "In HSE06, HISS, r²SCAN, r²SCAN+rVV10 and RPBE the top has an electron in the stack's own bands, or on atoms further from the site. Its energy then may depend on this thin cell, so no barrier or reaction energy uses it."], "conventions": "The reaction energy is the end's less the start's. Each is this route's own local minimum, with the reactants or the products side by side, and their lowest form can lie well under it. Atoms keep their numbers in the clean stack, but for added ones and the site's own H, which follow those, and z runs across the layers. Each near atom is given in one periodic image, so a bond may cross the cell's edge. An IAO charge is an atom's charge in our DFT code's intrinsic atomic orbitals.", "reaction_energy_eV": {"HSE06": -2.41, "HISS": -2.63}, "agreement_of_the_functionals": {"all_give_the_reaction_energy_one_sign": true}, "electrons_in_HSE06": {"gap of β-Ga₂O₃, eV": 4.19, "start": {"iao_charges": {"O250": -0.67, "H251": 0.4, "H252": 0.39, "Si174": 1.34, "Si165": 1.44}, "localised orbitals over the valence edge of β-Ga₂O₃": [{"eV": 0.04, "spin": "both", "filling": 1.0, "largest_shares": {"Si174": 0.15, "Si165": 0.11, "O185": 0.08, "O138": 0.06}}]}, "top": {"iao_charges": {"O250": -0.81, "H251": 0.29, "H252": 0.07, "Si174": 1.84, "Si165": 1.81}, "hirshfeld_spins": {"H252": 0.31, "O250": 0.17, "H251": 0.13, "O125": 0.08}}, "end": {"iao_charges": {"O250": -0.83, "H251": 0.43, "H252": -0.17, "Si174": 1.83, "Si165": 1.57}}}, "run_times": ["r²SCAN relaxation in our DFT code (249 atoms): 51 s on 16 vCPUs (AMD EPYC).", "r²SCAN single point with a search for lower states in our DFT code, 2 runs (248 to 249 atoms): 101 to 326 s each on 16 vCPUs (AMD EPYC, Intel Xeon Platinum 8488C).", "sketches of the reaction's routes from a model of springs: 4 s on 2 vCPUs (AMD EPYC).", "searches for saddles and their ends with a learned potential, and not DFT (251 atoms): 106 s on one shared H100.", "r²SCAN single point in our DFT code, 8 runs (251 atoms): 37 to 121 s each on 16 vCPUs (AMD EPYC, AMD EPYC 9755, Intel Xeon, Intel Xeon 6975P-C).", "r²SCAN relaxation of a reaction's end in our DFT code, 17 runs (248 to 251 atoms): 78 to 520 s each on 16 vCPUs (AMD EPYC, AMD EPYC 9755, Intel Xeon, Intel Xeon 6975P-C).", "search of the reaction's routes with the learned potential PET-MAD (251 atoms): 1,197 s on 16 vCPUs (AMD EPYC).", "r²SCAN elastic band in our DFT code, 3 runs (251 atoms): 4,134 to 5,882 s each on 16 vCPUs (Intel Xeon, Intel Xeon 6975P-C).", "r²SCAN relaxation of a reaction's end in our DFT code, 2 runs (251 atoms): 14 to 17 s each on one H100.", "r²SCAN single point with a search for lower states in our DFT code, 3 runs (251 atoms): 12 to 21 s each on one H100.", "HSE06 single point with a search for lower states in our DFT code, 5 runs (248 to 251 atoms): 34 to 51 s each on one H100.", "HISS single point with a search for lower states in our DFT code, 5 runs (248 to 251 atoms): 50 to 66 s each on one H100.", "RPBE single point with a search for lower states in our DFT code, 3 runs (251 atoms): 10 to 15 s each on one H100.", "RPBE single point with a search for lower states in our DFT code, 2 runs (248 to 249 atoms): 152 to 153 s each on 16 vCPUs (Intel Xeon).", "r²SCAN+rVV10 single point with a search for lower states in our DFT code, 3 runs (251 atoms): 11 to 17 s each on one H100.", "r²SCAN+rVV10 single point with a search for lower states in our DFT code, 2 runs (248 to 249 atoms): 123 to 170 s each on 16 vCPUs (AMD EPYC, Intel Xeon).", "r²SCAN displacements of hydrogen in our DFT code, 3 runs (251 atoms): 216 to 269 s each on 16 vCPUs (Intel Xeon)."]}